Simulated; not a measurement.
{"material": "amorphous SiO₂/largely crystalline HfO₂ with an oxide layer of 50% W and 50% Zr, at 10.9×10¹⁴ cations/cm²", "family": "thinner and thicker dipole layers between amorphous silica and largely crystalline hafnia", "design": {"dopant": "Zr", "codopant": "W", "share": 50, "cations": 12}, "added_cations_1e14_per_cm2": {"W": 5.44, "Zr": 5.44}, "method": "Learned potentials made this structure. NEP89 quenched the two films, and PET-MAD relaxed them, and then, with every mass set to 25 u, melted the middle of the stack at 5000 K, held it at 3200 K for 4.5 ps, cooled it to 1400 K in 9 ps and then to 100 K, and relaxed it. r²SCAN at 500 eV (PAW, Γ point, dipole correction) then relaxed it for up to 12 steps, towards 0.12 eV/Å. Atoms tagged 0 stayed where the potentials put them, and those tagged 2 moved as one body. The undoped stacks' and crystalline oxides' values were calculated beforehand in the DFT code, with the same PAW files. A threshold shift is the vacuum step of a blank, which is the same stack with a layer of HfO₂, less this stack's. The blank's layer has as many cations as this one. What HSE06 adds to the blank is taken from a blank with eight. No cell was tested for whether bonds still join the silica to the hafnia.", "check_against_measurements": "At this dose the method failed its check. With La, Al and Y, mean shifts from the blank were 0.37 V off, where predicting no shift gives 0.29, though the three came out in the measured order. From the stack with no layer, which wasn't the check's zero, they were 0.20 V off. The measured values were interpolated or scaled from other doses, and the other elements and quantities are unchecked at this one. No measured shift was compared for W. No measured shift was compared for Zr.", "limits": "There is no silicon channel, gate metal or fixed charge, and the layer was put at the interface by hand. The potentials have no explicit long-range electrostatics. PET-MAD's energies favour large dipoles more than r²SCAN's do, so it probably exaggerates differences between layers. The slab's free faces can set its gap. The melt's height is fixed by an assumed volume for each oxide, which the added thickness mostly repeats.", "note": "This is one small glass. Its step scatters from glass to glass by 0.6 to 1.2 V, depending on the layer, so only the mean of many is a prediction. A state's shares are as the DFT code divides it among the atoms, and another division would give other shares.", "zero_of_the_shifts": "The blank only adds HfO₂ to HfO₂, which should shift nothing, yet its vacuum step lies 0.41 ± 0.05 V from that of the stack with no layer, for an unknown cause. So the zero of these shifts is unsure by about that much, and those from the blank were mostly more negative than the measured ones. This layer's mean shift is negative from the blank and positive from the stack with no layer, so the calculation doesn't show which way it moves a threshold.", "threshold_shift_of_all_cells_V": {"mean": -0.16, "standard_error": 0.068, "cells": 128, "mean_from_the_stack_with_no_layer": 0.25}, "r2SCAN": {"vacuum_step_hafnia_less_silica_eV": -0.969, "slab_gap_eV": 2.575, "highest_filled_state_shares": {"O": 0.95, "Si": 0.0, "Hf": 0.05, "Zr": 0.0, "W": 0.0}, "lowest_empty_state_shares": {"O": 0.41, "Si": 0.01, "Hf": 0.01, "Zr": 0.02, "W": 0.55}, "threshold_shift_V": -0.483, "largest_force_left_eV_per_angstrom": 0.066, "dopants": {"W": {"effective_coordination_number": 4.47, "oxygen_bond_angstrom": 1.825, "share_of_its_oxygens_on_Si": 0.07, "share_of_its_oxygens_on_Hf": 0.37}, "Zr": {"effective_coordination_number": 5.05, "oxygen_bond_angstrom": 2.059, "share_of_its_oxygens_on_Si": 0.14, "share_of_its_oxygens_on_Hf": 0.39}}, "Si_O_Si_bridges": 45, "oxygens_on_one_Si": 6, "O_O_bonds": 0}, "structure_from_the_learned_potentials": {"cell_angstrom": [10.5, 10.5, 32.0], "elements": "O Si O Si O O Si Si O Si O Si O O O O Si O O O O Si Si O O O Si O O O O O Si O O O O Si O O O O Si O O Si Si Si O O O Si O O Si O O O O O O Si Si O O O O O Si Si Si Si O O O O O Hf O Hf O Hf O O O O Hf O O O Hf O O O Hf Hf O O O O O Hf O O O Hf O O O O O Hf Hf Hf Hf Hf Hf O O Hf O O O O Hf Hf O Hf O O Hf O Hf O O O O Hf Hf Hf O O O O O O Zr O O Zr O Zr W O W O O O O O O O O O O O W W O O Zr W O O O O O Zr W O O O O O Zr O", "tags": "110001111000001110101000011001101010100010010100000011001001111111111100121211121111221212211211111221221222122112122122212212122222111122121211111111111111111111111111111111111111111111", "positions_angstrom": [[2.551, 0.2, 13.256], [6.796, 2.135, 12.656], [5.775, 4.204, 5.681], [0.482, 7.724, 6.324], [7.397, 4.171, 7.691], [2.746, 3.768, 10.148], [5.659, 10.313, 11.126], [1.991, 9.347, 12.602], [6.545, 3.747, 12.736], [7.151, 4.893, 6.244], [1.87, 5.605, 8.56], [2.647, 4.184, 8.57], [4.549, 8.046, 6.582], [10.038, 4.964, 7.556], [7.268, 2.573, 9.783], [6.784, 5.327, 10.718], [6.209, 6.66, 10.035], [0.224, 9.252, 5.78], [7.464, 7.705, 9.925], [6.677, 8.81, 7.695], [5.684, 1.327, 11.732], [1.114, 0.074, 6.233], [10.056, 5.0, 5.925], [2.691, 8.866, 8.485], [0.391, 0.531, 7.601], [0.905, 4.723, 11.933], [2.4, 4.156, 11.695], [0.072, 7.45, 7.9], [1.223, 1.496, 5.451], [10.155, 6.039, 10.06], [0.595, 8.973, 13.344], [8.544, 4.627, 5.42], [2.897, 8.962, 10.05], [0.797, 4.043, 5.444], [2.535, 2.832, 12.604], [3.434, 2.932, 5.736], [6.808, 10.196, 9.977], [5.918, 7.465, 7.213], [4.088, 4.281, 7.835], [10.306, 6.548, 5.442], [10.23, 6.459, 14.217], [8.363, 1.619, 7.786], [0.286, 5.98, 8.58], [9.632, 3.565, 10.402], [2.669, 10.062, 6.286], [7.189, 5.177, 12.306], [9.507, 0.617, 8.408], [7.537, 9.067, 9.041], [5.611, 6.534, 8.506], [2.092, 7.518, 6.272], [8.942, 9.605, 8.513], [4.738, 3.371, 6.638], [8.287, 1.896, 12.037], [9.658, 1.115, 9.933], [7.131, 2.637, 8.176], [1.788, 3.089, 7.698], [8.824, 5.167, 12.299], [5.706, 2.26, 7.409], [6.842, 6.506, 6.276], [6.748, 6.411, 13.26], [4.259, 9.796, 10.444], [8.701, 2.267, 10.535], [3.593, 6.934, 11.697], [5.114, 7.144, 11.155], [3.363, 5.407, 12.173], [2.772, 7.366, 10.392], [6.002, 9.362, 12.408], [1.75, 9.613, 11.01], [2.717, 1.728, 13.777], [9.978, 4.904, 11.208], [1.808, 2.898, 6.06], [3.081, 8.616, 6.92], [0.076, 1.91, 17.172], [2.004, 8.968, 26.576], [0.134, 0.227, 20.951], [5.504, 8.966, 26.572], [5.436, 2.744, 22.649], [0.11, 6.727, 22.551], [10.463, 5.61, 20.778], [3.755, 2.568, 26.138], [4.155, 0.664, 20.754], [3.755, 1.696, 22.491], [7.779, 0.745, 16.897], [9.346, 7.685, 19.568], [3.757, 4.038, 24.747], [7.256, 4.037, 24.756], [8.908, 4.1, 21.133], [2.013, 6.525, 26.52], [2.123, 0.164, 22.638], [0.254, 4.041, 24.759], [7.254, 2.564, 26.142], [8.973, 7.986, 22.556], [7.591, 8.497, 17.717], [9.004, 6.524, 26.527], [2.042, 9.908, 20.662], [0.218, 1.596, 22.438], [6.602, 5.808, 17.719], [9.016, 5.377, 22.878], [1.72, 5.399, 22.77], [2.008, 3.716, 26.568], [7.258, 1.312, 24.556], [5.475, 9.419, 21.364], [3.762, 6.566, 24.562], [0.247, 1.315, 24.561], [5.384, 8.423, 19.013], [5.507, 5.155, 25.044], [0.252, 9.286, 24.762], [7.257, 6.564, 24.565], [7.511, 5.652, 20.719], [3.753, 9.286, 24.755], [9.002, 3.715, 26.576], [3.712, 7.193, 19.422], [1.808, 4.223, 21.145], [3.756, 7.817, 26.149], [3.797, 1.892, 18.993], [0.254, 7.82, 26.156], [9.004, 5.156, 25.052], [1.981, 2.721, 22.611], [5.506, 1.272, 26.508], [7.254, 7.816, 26.152], [3.753, 1.311, 24.556], [5.649, 8.107, 22.77], [7.256, 9.284, 24.758], [5.506, 6.522, 26.521], [8.968, 9.505, 21.179], [0.253, 2.568, 26.146], [7.201, 3.036, 21.003], [5.505, 10.4, 25.039], [0.256, 6.567, 24.57], [9.002, 8.967, 26.58], [2.003, 10.403, 25.045], [5.502, 3.714, 26.569], [7.137, 6.851, 22.495], [7.177, 8.279, 20.84], [0.191, 3.07, 20.867], [8.984, 2.678, 22.659], [2.002, 1.276, 26.513], [9.003, 10.404, 25.046], [7.195, 1.593, 22.47], [2.007, 5.157, 25.046], [3.676, 3.302, 20.741], [9.0, 1.273, 26.519], [5.062, 6.028, 20.126], [5.8, 5.32, 22.823], [2.217, 5.942, 19.981], [5.941, 9.794, 15.443], [7.169, 7.194, 19.143], [0.794, 8.137, 21.245], [1.697, 7.807, 15.473], [6.364, 8.278, 13.936], [9.526, 10.186, 18.769], [6.003, 9.616, 17.455], [10.06, 8.181, 14.717], [0.282, 5.912, 18.058], [0.531, 6.982, 19.453], [8.407, 8.573, 14.169], [8.568, 4.548, 16.41], [3.505, 2.273, 16.847], [3.817, 9.212, 16.887], [4.215, 1.859, 14.316], [6.383, 3.151, 16.382], [3.091, 8.101, 12.773], [6.89, 1.543, 14.136], [3.504, 6.523, 17.409], [3.588, 8.581, 20.895], [5.294, 0.905, 17.924], [1.744, 2.783, 16.804], [9.489, 0.406, 17.197], [5.684, 3.536, 18.896], [4.662, 7.414, 14.905], [5.596, 4.274, 21.119], [7.06, 4.077, 17.782], [9.689, 7.512, 16.387], [5.464, 0.236, 22.926], [2.319, 0.598, 19.071], [10.167, 9.913, 15.867], [2.039, 3.232, 18.555], [10.121, 5.547, 16.112], [3.353, 7.718, 16.091], [9.002, 0.154, 22.898], [7.261, 0.19, 20.987], [1.385, 4.38, 16.104], [1.699, 1.963, 15.032], [8.435, 3.779, 18.904], [5.606, 1.482, 15.6], [1.731, 8.262, 18.912]]}, "structure_after_r2SCAN": {"cell_angstrom": [10.5, 10.5, 32.0], "elements": "O Si O Si O O Si Si O Si O Si O O O O Si O O O O Si Si O O O Si O O O O O Si O O O O Si O O O O Si O O Si Si Si O O O Si O O Si O O O O O O Si Si O O O O O Si Si Si Si O O O O O Hf O Hf O Hf O O O O Hf O O O Hf O O O Hf Hf O O O O O Hf O O O Hf O O O O O Hf Hf Hf Hf Hf Hf O O Hf O O O O Hf Hf O Hf O O Hf O Hf O O O O Hf Hf Hf O O O O O O Zr O O Zr O Zr W O W O O O O O O O O O O O W W O O Zr W O O O O O Zr W O O O O O Zr O", "tags": "110001111000001110101000011001101010100010010100000011001001111111111100121211121111221212211211111221221222122112122122212212122222111122121211111111111111111111111111111111111111111111", "positions_angstrom": [[2.806, 0.153, 13.223], [6.872, 2.086, 12.676], [5.775, 4.204, 5.681], [0.482, 7.724, 6.324], [7.397, 4.171, 7.691], [2.792, 3.727, 10.131], [5.716, 10.268, 11.16], [2.168, 9.296, 12.649], [6.605, 3.699, 12.742], [7.151, 4.893, 6.244], [1.87, 5.605, 8.56], [2.647, 4.184, 8.57], [4.549, 8.046, 6.582], [10.038, 4.964, 7.556], [7.276, 2.566, 9.78], [6.877, 5.282, 10.686], [6.274, 6.616, 10.017], [0.224, 9.252, 5.78], [7.504, 7.685, 9.894], [6.677, 8.81, 7.695], [5.744, 1.279, 11.768], [1.114, 0.074, 6.233], [10.056, 5.0, 5.925], [2.691, 8.866, 8.485], [0.391, 0.531, 7.601], [0.968, 4.589, 11.91], [2.488, 4.085, 11.694], [0.072, 7.45, 7.9], [1.223, 1.496, 5.451], [10.207, 6.026, 10.083], [0.836, 8.898, 13.485], [8.544, 4.627, 5.42], [2.952, 8.921, 10.054], [0.797, 4.043, 5.444], [2.702, 2.792, 12.638], [3.434, 2.932, 5.736], [6.838, 10.19, 9.985], [5.918, 7.465, 7.213], [4.088, 4.281, 7.835], [10.306, 6.548, 5.442], [10.605, 6.287, 14.202], [8.363, 1.619, 7.786], [0.286, 5.98, 8.58], [9.659, 3.558, 10.322], [2.669, 10.062, 6.286], [7.277, 5.106, 12.277], [9.507, 0.617, 8.408], [7.537, 9.067, 9.041], [5.611, 6.534, 8.506], [2.092, 7.518, 6.272], [8.942, 9.605, 8.513], [4.738, 3.371, 6.638], [8.35, 1.902, 12.013], [9.677, 1.101, 9.927], [7.131, 2.637, 8.176], [1.788, 3.089, 7.698], [8.911, 5.081, 12.297], [5.706, 2.26, 7.409], [6.842, 6.506, 6.276], [6.872, 6.358, 13.215], [4.324, 9.738, 10.466], [8.726, 2.268, 10.506], [3.691, 6.879, 11.688], [5.207, 7.078, 11.157], [3.426, 5.355, 12.15], [2.871, 7.321, 10.381], [6.131, 9.309, 12.416], [1.829, 9.534, 11.067], [2.982, 1.669, 13.782], [10.051, 4.847, 11.189], [1.808, 2.898, 6.06], [3.081, 8.616, 6.92], [0.519, 1.638, 17.294], [2.517, 8.672, 26.634], [0.634, -0.067, 21.035], [6.017, 8.67, 26.63], [5.941, 2.479, 22.7], [0.601, 6.421, 22.614], [10.96, 5.327, 20.807], [4.268, 2.273, 26.196], [4.677, 0.403, 20.809], [4.277, 1.418, 22.563], [8.218, 0.503, 17.011], [9.823, 7.397, 19.603], [4.27, 3.742, 24.805], [7.77, 3.741, 24.814], [9.414, 3.808, 21.171], [2.526, 6.229, 26.578], [2.636, -0.131, 22.706], [0.767, 3.745, 24.817], [7.767, 2.268, 26.2], [9.477, 7.694, 22.606], [8.006, 8.297, 17.768], [9.517, 6.228, 26.585], [2.519, 9.592, 20.76], [0.727, 1.318, 22.502], [7.241, 5.515, 17.757], [9.527, 5.084, 22.929], [2.215, 5.106, 22.812], [2.521, 3.421, 26.626], [7.772, 1.016, 24.614], [5.972, 9.141, 21.425], [4.276, 6.271, 24.62], [0.76, 1.019, 24.619], [5.826, 8.211, 19.043], [6.02, 4.86, 25.102], [0.765, 8.991, 24.82], [7.77, 6.269, 24.623], [8.022, 5.374, 20.773], [4.266, 8.99, 24.813], [9.516, 3.42, 26.634], [4.206, 6.921, 19.485], [2.318, 3.937, 21.19], [4.269, 7.522, 26.206], [4.237, 1.603, 19.088], [0.767, 7.524, 26.213], [9.518, 4.861, 25.11], [2.5, 2.433, 22.656], [6.019, 0.977, 26.566], [7.768, 7.521, 26.21], [4.266, 1.016, 24.614], [6.161, 7.833, 22.829], [7.77, 8.988, 24.816], [6.019, 6.226, 26.579], [9.46, 9.228, 21.252], [0.766, 2.273, 26.204], [7.71, 2.758, 21.066], [6.018, 10.104, 25.097], [0.77, 6.271, 24.628], [9.516, 8.672, 26.638], [2.516, 10.108, 25.103], [6.015, 3.419, 26.626], [7.643, 6.573, 22.552], [7.669, 8.01, 20.893], [0.703, 2.784, 20.929], [9.496, 2.393, 22.71], [2.516, 0.981, 26.57], [9.516, 10.108, 25.104], [7.698, 1.32, 22.535], [2.521, 4.861, 25.104], [4.191, 3.046, 20.771], [9.514, 0.978, 26.577], [5.631, 5.8, 20.112], [6.303, 5.047, 22.858], [2.718, 5.666, 20.021], [6.258, 9.68, 15.472], [7.607, 6.953, 19.182], [1.287, 7.84, 21.306], [2.006, 7.539, 15.605], [6.591, 8.21, 13.921], [9.962, 9.916, 18.894], [6.421, 9.418, 17.486], [10.317, 7.967, 14.79], [0.762, 5.709, 18.053], [1.007, 6.702, 19.495], [8.66, 8.353, 14.239], [9.147, 4.195, 16.428], [3.891, 1.924, 16.89], [4.171, 9.044, 16.93], [4.479, 1.829, 14.314], [6.834, 2.878, 16.434], [3.246, 8.038, 12.78], [7.06, 1.436, 14.124], [4.006, 6.33, 17.454], [4.088, 8.291, 20.967], [5.735, 0.688, 17.997], [2.156, 2.533, 16.891], [9.909, 0.142, 17.327], [6.242, 3.3, 18.962], [4.928, 7.316, 14.89], [6.123, 4.01, 21.155], [7.605, 3.763, 17.829], [9.959, 7.21, 16.412], [5.967, -0.039, 22.984], [2.778, 0.312, 19.182], [10.554, 9.622, 16.004], [2.513, 2.967, 18.639], [10.603, 5.294, 16.091], [3.691, 7.536, 16.17], [9.505, -0.129, 22.963], [7.768, -0.08, 21.056], [1.883, 4.163, 16.225], [2.009, 1.817, 15.087], [8.974, 3.433, 18.952], [5.835, 1.331, 15.643], [2.208, 7.996, 18.977]]}, "run_times": ["melt and quench of 2 cells with the learned potential PET-MAD, 64 runs (186 atoms): 4,592 to 6,851 s each on 4 vCPUs (AMD EPYC).", "r²SCAN relaxation, 128 runs (186 atoms): 148 to 1,033 s each on 16 vCPUs (AMD EPYC, Intel Xeon).", "HSE06 single point, 4 runs (186 atoms): 611 to 1,264 s each on 16 vCPUs (AMD EPYC, Intel Xeon)."]}